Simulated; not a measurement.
{"material": "amorphous SiO₂/largely crystalline HfO₂ with an oxide layer of 50% Pr and 50% W", "family": "dipole layers between amorphous silica and largely crystalline hafnia", "design": {"dopant": "Pr", "codopant": "W", "share": 50}, "added_cations_1e14_per_cm2": {"Pr": 3.63, "W": 3.63}, "method": "Learned potentials made this structure. NEP89 quenched the two films, and PET-MAD relaxed them, and then, with every mass set to 25 u, melted the middle of the stack at 5000 K, held it at 3200 K for 4.5 ps, cooled it to 1400 K in 9 ps and then to 100 K, and relaxed it. r²SCAN in our DFT code at 500 eV (PAW, Γ point, dipole correction) then relaxed it for up to 12 steps, towards 0.12 eV/Å. Atoms tagged 0 stayed where the potentials put them, and those tagged 2 moved as one body. The undoped stacks' and crystalline oxides' values were calculated beforehand in our DFT code, with the same PAW files. A threshold shift is the vacuum step of a blank, which is the same stack with a layer of HfO₂, less this stack's. The learned potential is poor for open 4f shells, so it melted La in place of Pr, and only the DFT relaxation tells the two apart. There Pr is trivalent, with its 4f electrons held in the core, so their levels are left out of the gap.", "check_against_measurements": "This method missed its check: for six elements, differences between mean shifts were 0.32 V off, where 0.25 was allowed and predicting no change gives 0.44. That supports a large change's direction, and not its size. The other quantities are unchecked. No measured shift was compared for Pr. No measured shift was compared for W.", "limits": "There is no silicon channel, gate metal or fixed charge, and the layer was put at the interface by hand. The potentials have no explicit long-range electrostatics. PET-MAD's energies favour large dipoles more than r²SCAN's do, so it probably exaggerates differences between layers. The slab's free faces can set its gap. The melt's height is fixed by an assumed volume for each oxide, which the added thickness mostly repeats.", "note": "This is one small glass. Its step scatters from glass to glass by 0.6 to 1.2 V, depending on the layer, so only the mean of many is a prediction. A state's shares are as our DFT code divides it among the atoms, and another division would give other shares.", "caution": "Some of these results are doubtful; see the notes after them.", "zero_of_the_shifts": "The blank only adds HfO₂ to HfO₂, which should shift nothing, yet its vacuum step lies 0.26 ± 0.05 V from that of the stack with no layer, for an unknown cause. So the zero of these shifts is unsure by about that much, and those from the blank were mostly more negative than the measured ones.", "threshold_shift_of_all_cells_V": {"mean": -0.408, "standard_error": 0.081, "cells": 127, "mean_from_the_stack_with_no_layer": -0.145}, "r2SCAN": {"vacuum_step_hafnia_less_silica_eV": -1.877, "slab_gap_eV": 3.019, "highest_filled_state_shares": {"O": 0.94, "Si": 0.04, "Hf": 0.0, "Pr": 0.02, "W": 0.0}, "lowest_empty_state_shares": {"O": 0.39, "Si": 0.0, "Hf": 0.07, "Pr": 0.0, "W": 0.54}, "threshold_shift_V": 0.233, "largest_force_left_eV_per_angstrom": 0.1, "dopants": {"Pr": {"effective_coordination_number": 3.81, "oxygen_bond_angstrom": 2.307, "share_of_its_oxygens_on_Si": 0.67, "share_of_its_oxygens_on_Hf": 0.2}, "W": {"effective_coordination_number": 4.22, "oxygen_bond_angstrom": 1.805, "share_of_its_oxygens_on_Si": 0.12, "share_of_its_oxygens_on_Hf": 0.53}}, "Si_O_Si_bridges": 41, "oxygens_on_one_Si": 14, "O_O_bonds": 0}, "structure_from_the_learned_potentials": {"cell_angstrom": [10.5, 10.5, 30.0], "elements": "O O O O O O Si Si Si O O O Si O Si Si Si Si O O O O O Si O O O Si O O Si O O O Si O O O Si O O Si O O O O O Si Si O Si O O O O O Si O O Si O Si O Si Si Si O O Si O O O O Hf Hf O Hf Hf O O Hf O O O Hf O O O O O O O Hf O Hf O O O O O Hf Hf O O O Hf Hf Hf O Hf O Hf O O O Hf O Hf O O O O O Hf O O O O O Hf O O Hf O Hf O O O Hf O O Hf Hf O O Pr O O Pr O O O O O O O O O O Pr O O O Pr W W O O W W", "tags": "11001100000011010001100001110101101101101100000100001011100001010101011112222112122221212122212121222122211211112112121221211112221211111111221211111111111111111111111111", "positions_angstrom": [[6.047, 7.42, 12.964], [2.381, 2.816, 12.793], [2.245, 6.961, 5.886], [9.739, 0.756, 5.099], [0.782, 1.637, 11.26], [6.782, 9.856, 10.143], [4.377, 3.445, 6.667], [8.325, 4.834, 6.448], [2.793, 5.748, 6.814], [3.972, 4.904, 6.035], [1.731, 2.239, 8.738], [9.006, 8.667, 5.427], [2.886, 6.918, 12.249], [9.237, 8.161, 11.674], [6.05, 4.673, 8.676], [7.49, 0.33, 11.252], [5.438, 9.182, 6.504], [8.047, 7.608, 6.224], [8.058, 1.578, 6.87], [4.296, 0.407, 10.096], [3.476, 4.676, 10.197], [2.16, 9.079, 7.637], [0.265, 2.458, 6.676], [9.608, 6.411, 8.459], [4.755, 3.789, 8.228], [6.66, 4.103, 10.035], [10.375, 8.203, 14.072], [0.16, 0.151, 10.984], [3.973, 8.956, 5.828], [7.091, 3.782, 12.75], [6.451, 1.424, 6.748], [6.86, 1.789, 11.026], [5.194, 9.54, 14.433], [10.213, 9.863, 7.306], [9.741, 4.854, 11.185], [0.743, 4.292, 11.359], [1.187, 9.284, 5.229], [5.547, 6.133, 9.266], [6.048, 0.318, 13.925], [9.506, 5.06, 7.56], [9.423, 5.962, 9.99], [4.889, 7.995, 13.936], [5.422, 9.258, 8.147], [1.712, 4.614, 7.286], [3.032, 2.526, 6.554], [6.487, 8.022, 6.097], [5.645, 2.652, 6.036], [3.88, 6.091, 9.617], [9.346, 2.083, 6.01], [3.34, 6.514, 8.127], [2.411, 8.58, 6.101], [6.914, 4.845, 7.295], [6.997, 10.29, 12.682], [8.411, 7.38, 7.833], [0.587, 9.762, 9.674], [9.059, 0.385, 10.994], [0.843, 2.932, 12.333], [0.404, 7.352, 8.23], [8.251, 6.157, 5.511], [1.647, 2.975, 7.308], [6.047, 0.08, 5.944], [0.134, 8.272, 12.444], [5.942, 1.275, 8.281], [7.377, 3.288, 11.239], [10.173, 9.781, 5.685], [5.514, 10.473, 9.21], [8.738, 3.546, 5.526], [3.564, 7.194, 10.755], [0.667, 8.96, 8.25], [5.231, 1.67, 13.76], [0.687, 9.781, 12.237], [1.26, 7.162, 12.087], [2.054, 6.942, 21.143], [2.07, 4.483, 23.368], [9.067, 4.477, 23.374], [0.318, 0.342, 23.077], [0.323, 7.066, 24.47], [7.164, 8.076, 20.852], [5.56, 9.518, 21.214], [7.321, 5.592, 23.09], [8.922, 0.093, 19.52], [7.321, 0.343, 23.083], [5.572, 5.923, 24.901], [0.302, 3.063, 22.886], [3.819, 1.814, 24.469], [8.881, 6.987, 20.712], [2.068, 0.674, 24.887], [9.349, 1.765, 20.52], [5.567, 3.111, 24.854], [2.113, 9.464, 21.133], [2.078, 8.366, 24.833], [3.837, 8.316, 22.881], [0.314, 1.815, 24.469], [3.332, 6.921, 18.952], [3.828, 7.069, 24.469], [2.666, 10.436, 17.203], [9.074, 8.364, 24.847], [9.716, 5.653, 15.226], [2.074, 5.927, 24.893], [2.062, 3.113, 24.836], [5.574, 9.728, 23.365], [0.349, 8.187, 20.723], [9.07, 0.668, 24.894], [3.823, 0.343, 23.075], [5.578, 8.365, 24.844], [7.422, 3.057, 20.743], [5.612, 0.051, 19.283], [5.573, 4.478, 23.377], [4.107, 1.371, 19.607], [0.403, 2.952, 20.78], [1.236, 1.806, 18.36], [3.734, 3.048, 20.668], [5.565, 0.668, 24.892], [9.106, 4.266, 21.226], [7.333, 9.26, 19.205], [7.317, 1.815, 24.476], [7.006, 1.272, 20.02], [9.069, 9.728, 23.367], [2.898, 2.735, 15.93], [9.076, 5.921, 24.898], [3.827, 3.064, 22.888], [0.355, 4.276, 19.244], [3.825, 5.59, 23.084], [2.263, 0.233, 19.482], [8.689, 1.0, 17.656], [5.588, 3.776, 21.171], [8.387, 2.774, 15.577], [9.061, 3.112, 24.852], [7.315, 3.061, 22.891], [2.072, 9.732, 23.361], [9.069, 9.474, 21.245], [0.32, 5.589, 23.084], [3.849, 7.96, 20.72], [5.531, 5.849, 17.595], [8.629, 4.249, 14.105], [4.678, 7.131, 15.272], [1.965, 1.704, 20.868], [7.226, 0.499, 15.088], [2.037, 5.57, 19.611], [5.587, 6.949, 20.706], [0.317, 8.314, 22.884], [7.326, 7.068, 24.476], [9.254, 5.513, 19.417], [7.327, 8.313, 22.886], [8.374, 5.97, 17.648], [3.64, 8.03, 16.988], [1.484, 7.253, 16.336], [2.049, 4.271, 21.294], [7.262, 7.33, 11.206], [3.37, 4.15, 19.143], [0.572, 1.104, 15.597], [6.372, 3.05, 17.135], [7.061, 4.997, 15.425], [3.462, 8.149, 13.149], [9.038, 5.533, 12.468], [6.018, 0.526, 17.389], [9.347, 8.254, 16.659], [8.925, 3.484, 10.824], [0.38, 6.824, 19.183], [3.205, 2.422, 10.342], [0.317, 9.778, 19.324], [7.6, 4.184, 19.083], [3.903, 9.352, 19.169], [4.095, 3.722, 14.038], [6.914, 4.914, 17.227], [7.402, 1.563, 16.556], [10.155, 3.101, 13.412], [3.296, 5.544, 12.97], [10.342, 7.304, 15.644], [1.848, 1.484, 16.662]]}, "structure_after_r2SCAN": {"cell_angstrom": [10.5, 10.5, 30.0], "elements": "O O O O O O Si Si Si O O O Si O Si Si Si Si O O O O O Si O O O Si O O Si O O O Si O O O Si O O Si O O O O O Si Si O Si O O O O O Si O O Si O Si O Si Si Si O O Si O O O O Hf Hf O Hf Hf O O Hf O O O Hf O O O O O O O Hf O Hf O O O O O Hf Hf O O O Hf Hf Hf O Hf O Hf O O O Hf O Hf O O O O O Hf O O O O O Hf O O Hf O Hf O O O Hf O O Hf Hf O O Pr O O Pr O O O O O O O O O O Pr O O O Pr W W O O W W", "tags": "11001100000011010001100001110101101101101100000100001011100001010101011112222112122221212122212121222122211211112112121221211112221211111111221211111111111111111111111111", "positions_angstrom": [[6.029, 7.432, 12.884], [2.406, 2.774, 12.733], [2.245, 6.961, 5.886], [9.739, 0.756, 5.099], [0.795, 1.613, 11.23], [6.797, 9.835, 10.137], [4.377, 3.445, 6.667], [8.325, 4.834, 6.448], [2.793, 5.748, 6.814], [3.972, 4.904, 6.035], [1.731, 2.239, 8.738], [9.006, 8.667, 5.427], [2.896, 6.896, 12.229], [9.245, 8.147, 11.708], [6.05, 4.673, 8.676], [7.494, 0.322, 11.248], [5.438, 9.182, 6.504], [8.047, 7.608, 6.224], [8.058, 1.578, 6.87], [4.326, 0.414, 10.118], [3.516, 4.673, 10.195], [2.16, 9.079, 7.637], [0.265, 2.458, 6.676], [9.608, 6.411, 8.459], [4.755, 3.789, 8.228], [6.665, 4.124, 10.043], [10.504, 8.132, 14.07], [0.164, 0.124, 10.99], [3.973, 8.956, 5.828], [7.14, 3.725, 12.734], [6.451, 1.424, 6.748], [6.882, 1.78, 10.972], [5.184, 9.516, 14.412], [10.213, 9.863, 7.306], [9.756, 4.841, 11.166], [0.755, 4.269, 11.339], [1.187, 9.284, 5.229], [5.566, 6.145, 9.254], [6.053, 0.294, 13.941], [9.506, 5.06, 7.56], [9.415, 5.969, 9.992], [4.897, 7.969, 13.898], [5.422, 9.258, 8.147], [1.712, 4.614, 7.286], [3.032, 2.526, 6.554], [6.487, 8.022, 6.097], [5.645, 2.652, 6.036], [3.895, 6.091, 9.612], [9.346, 2.083, 6.01], [3.34, 6.514, 8.127], [2.411, 8.58, 6.101], [6.914, 4.845, 7.295], [6.977, 10.312, 12.674], [8.411, 7.38, 7.833], [0.571, 9.737, 9.679], [9.067, 0.363, 11.032], [0.856, 2.903, 12.299], [0.404, 7.352, 8.23], [8.251, 6.157, 5.511], [1.647, 2.975, 7.308], [6.047, 0.08, 5.944], [0.164, 8.242, 12.426], [5.942, 1.275, 8.281], [7.404, 3.273, 11.208], [10.173, 9.781, 5.685], [5.523, 10.473, 9.208], [8.738, 3.546, 5.526], [3.594, 7.193, 10.751], [0.667, 8.96, 8.25], [5.264, 1.667, 13.834], [0.708, 9.759, 12.237], [1.274, 7.137, 12.011], [2.117, 6.931, 21.131], [2.131, 4.468, 23.353], [9.128, 4.461, 23.359], [0.38, 0.326, 23.061], [0.385, 7.051, 24.454], [7.226, 8.08, 20.835], [5.617, 9.508, 21.201], [7.382, 5.577, 23.074], [8.984, 0.089, 19.497], [7.382, 0.328, 23.068], [5.634, 5.907, 24.885], [0.364, 3.048, 22.87], [3.881, 1.798, 24.454], [8.93, 6.976, 20.677], [2.13, 0.658, 24.871], [9.408, 1.764, 20.487], [5.628, 3.096, 24.838], [2.184, 9.458, 21.113], [2.14, 8.351, 24.817], [3.898, 8.3, 22.865], [0.376, 1.799, 24.453], [3.407, 6.905, 18.948], [3.889, 7.053, 24.453], [2.72, 10.359, 17.134], [9.135, 8.348, 24.831], [9.82, 5.566, 15.203], [2.135, 5.911, 24.877], [2.123, 3.098, 24.82], [5.635, 9.713, 23.349], [0.402, 8.171, 20.702], [9.131, 0.653, 24.879], [3.884, 0.328, 23.059], [5.639, 8.349, 24.829], [7.479, 3.049, 20.722], [5.67, 0.044, 19.26], [5.634, 4.462, 23.362], [4.156, 1.35, 19.603], [0.458, 2.946, 20.769], [1.266, 1.734, 18.309], [3.793, 3.036, 20.64], [5.626, 0.653, 24.876], [9.166, 4.261, 21.212], [7.395, 9.262, 19.188], [7.379, 1.799, 24.461], [7.052, 1.261, 20.028], [9.13, 9.712, 23.352], [2.844, 2.684, 15.874], [9.138, 5.906, 24.883], [3.889, 3.049, 22.872], [0.414, 4.255, 19.225], [3.886, 5.575, 23.069], [2.326, 0.216, 19.459], [8.723, 0.982, 17.641], [5.645, 3.773, 21.159], [8.411, 2.728, 15.546], [9.122, 3.096, 24.836], [7.377, 3.046, 22.876], [2.133, 9.717, 23.345], [9.12, 9.468, 21.23], [0.381, 5.574, 23.068], [3.913, 7.953, 20.696], [5.639, 5.855, 17.591], [8.667, 4.213, 14.075], [4.747, 7.098, 15.239], [2.011, 1.697, 20.826], [7.255, 0.423, 15.094], [2.098, 5.563, 19.59], [5.654, 6.95, 20.694], [0.379, 8.298, 22.868], [7.387, 7.053, 24.46], [9.314, 5.488, 19.393], [7.388, 8.297, 22.87], [8.479, 5.899, 17.607], [3.7, 8.009, 16.954], [1.62, 7.102, 16.325], [2.111, 4.266, 21.276], [7.266, 7.348, 11.124], [3.413, 4.12, 19.116], [0.558, 0.99, 15.576], [6.409, 3.036, 17.094], [7.121, 4.993, 15.4], [3.442, 8.12, 13.16], [9.061, 5.501, 12.461], [6.03, 0.525, 17.371], [9.495, 8.145, 16.651], [8.946, 3.477, 10.775], [0.438, 6.809, 19.178], [3.192, 2.41, 10.344], [0.373, 9.75, 19.321], [7.672, 4.14, 19.056], [3.97, 9.341, 19.136], [4.04, 3.672, 14.048], [6.988, 4.881, 17.197], [7.432, 1.527, 16.527], [10.181, 3.054, 13.389], [3.29, 5.53, 12.96], [10.476, 7.204, 15.619], [1.851, 1.387, 16.612]]}, "notes_on_the_results": {"known_limit": "Where our DFT code holds a lanthanide's 4f shell in the core, it uses pslibrary's PAW files with an added f projector. That projector was set by agreement with VASP, so a repeat in VASP isn't wholly independent. "}, "run_times": ["melt and quench of 2 cells with the learned potential PET-MAD, 64 runs (170 atoms): 2,576 to 5,684 s each on 4 vCPUs (AMD EPYC, Intel Xeon).", "r²SCAN relaxation in our DFT code, 128 runs (170 atoms): 158 to 1,750 s each on 16 vCPUs (AMD EPYC, Intel Xeon).", "HSE06 single point in our DFT code, 4 runs (170 atoms): 580 to 999 s each on 16 vCPUs (AMD EPYC, Intel Xeon)."]}